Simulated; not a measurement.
{"material": "amorphous SiO₂/largely crystalline HfO₂ with an oxide layer of 50% Mo and 50% Yb", "family": "dipole layers between amorphous silica and largely crystalline hafnia", "design": {"dopant": "Yb", "codopant": "Mo", "share": 50}, "added_cations_1e14_per_cm2": {"Mo": 3.63, "Yb": 3.63}, "method": "Learned potentials made this structure. NEP89 quenched the two films, and PET-MAD relaxed them, and then, with every mass set to 25 u, melted the middle of the stack at 5000 K, held it at 3200 K for 4.5 ps, cooled it to 1400 K in 9 ps and then to 100 K, and relaxed it. r²SCAN in VASP at 420 eV (PAW, Γ point, dipole correction) then relaxed it for up to 12 steps, towards 0.12 eV/Å. Atoms tagged 0 stayed where the potentials put them, and those tagged 2 moved as one body. A threshold shift is the vacuum step of a blank, which is the same stack with a layer of HfO₂, less this stack's. The learned potential is poor for open 4f shells, so it melted Lu in place of Yb, and only the DFT relaxation tells the two apart. There Yb is trivalent, with its 4f electrons held in the core, so their levels are left out of the gap. Our DFT code has no PAW file of Eu, Gd or Yb with 4f in the core, so VASP calculated these cells. The undoped ones are our DFT code's.", "check_against_measurements": "This method missed its check: for six elements, differences between mean shifts were 0.32 V off, where 0.25 was allowed and predicting no change gives 0.44. That supports a large change's direction, and not its size. The other quantities are unchecked. No measured shift was compared for Mo. No measured shift was compared for Yb.", "limits": "There is no silicon channel, gate metal or fixed charge, and the layer was put at the interface by hand. The potentials have no explicit long-range electrostatics. PET-MAD's energies favour large dipoles more than r²SCAN's do, so it probably exaggerates differences between layers. The slab's free faces can set its gap. The melt's height is fixed by an assumed volume for each oxide, which the added thickness mostly repeats.", "note": "This is one small glass. Its step scatters from glass to glass by 0.6 to 1.2 V, depending on the layer, so only the mean of many is a prediction. A state's shares are of its weight inside VASP's PAW spheres, and another division would give other shares.", "zero_of_the_shifts": "The blank only adds HfO₂ to HfO₂, which should shift nothing, yet its vacuum step lies 0.26 ± 0.05 V from that of the stack with no layer, for an unknown cause. So the zero of these shifts is unsure by about that much, and those from the blank were mostly more negative than the measured ones. This layer's mean shift is negative from the blank and positive from the stack with no layer, so the calculation doesn't show which way it moves a threshold.", "threshold_shift_of_all_cells_V": {"mean": -0.118, "standard_error": 0.078, "cells": 128, "mean_from_the_stack_with_no_layer": 0.147}, "r2SCAN": {"vacuum_step_hafnia_less_silica_eV": -3.242, "slab_gap_eV": 1.507, "highest_filled_state_shares": {"Si": 0.01, "O": 0.92, "Hf": 0.0, "Mo": 0.0, "Yb": 0.07}, "lowest_empty_state_shares": {"Si": 0.01, "O": 0.25, "Hf": 0.05, "Mo": 0.69, "Yb": 0.0}, "threshold_shift_V": 2.281, "largest_force_left_eV_per_angstrom": 0.109, "dopants": {"Mo": {"effective_coordination_number": 3.91, "oxygen_bond_angstrom": 1.777, "share_of_its_oxygens_on_Si": 0.31, "share_of_its_oxygens_on_Hf": 0.38}, "Yb": {"effective_coordination_number": 5.47, "oxygen_bond_angstrom": 2.187, "share_of_its_oxygens_on_Si": 0.29, "share_of_its_oxygens_on_Hf": 0.67}}, "Si_O_Si_bridges": 39, "oxygens_on_one_Si": 18, "O_O_bonds": 0}, "structure_from_the_learned_potentials": {"cell_angstrom": [10.5, 10.5, 30.0], "elements": "Si O Si O O Si Si O Si O O O O Si O Si O O O O Si O Si O O Si Si Si O O O O Si O O Si O O O Si O O O Si O Si O O O O O O O Si Si O O O O O O O Si Si Si O Si O O Si O O Hf Hf Hf Hf Hf O O O Hf Hf O Hf Hf O O O O O O Hf O O O O O O Hf Hf O Hf O O O O O O Hf O O O Hf O Hf O Hf Hf O O O O O Hf O Hf O O O O O Hf Hf O Hf Hf O O O O O O O O Mo O O O O O O O Yb O O Yb O O O O Yb O Mo Yb O Mo O O Mo O", "tags": "11110010100100000000010111100001010100101010001010110011000111111111001122212222211122112112121211111212111212122212112122121212122112212111212211111111111111111111111111", "positions_angstrom": [[7.977, 5.256, 8.653], [5.445, 2.094, 12.966], [5.677, 9.297, 17.477], [3.56, 8.924, 14.394], [0.617, 8.298, 5.755], [5.634, 7.336, 8.436], [6.347, 2.689, 14.101], [6.863, 6.361, 8.885], [9.222, 10.226, 11.309], [8.092, 10.269, 7.831], [0.619, 5.64, 5.891], [4.86, 8.026, 9.662], [3.835, 1.949, 5.265], [0.667, 4.243, 6.721], [4.625, 6.351, 7.61], [8.202, 0.136, 6.237], [4.425, 3.103, 7.506], [7.179, 9.641, 5.425], [0.771, 4.534, 8.319], [8.822, 2.155, 8.466], [4.677, 1.736, 8.345], [1.29, 8.937, 12.58], [8.435, 2.931, 7.099], [2.415, 9.321, 9.75], [5.658, 3.372, 18.168], [3.438, 6.194, 12.426], [0.711, 1.881, 11.278], [1.352, 7.004, 6.351], [7.817, 1.752, 6.114], [5.42, 7.312, 5.263], [9.778, 3.491, 6.399], [10.249, 9.445, 10.268], [3.579, 0.453, 5.908], [7.371, 1.61, 14.774], [2.006, 3.444, 6.288], [3.549, 8.486, 10.474], [9.753, 10.49, 5.756], [1.272, 7.04, 7.984], [7.162, 4.031, 13.758], [5.799, 8.831, 5.83], [4.267, 9.457, 11.674], [2.869, 7.014, 5.802], [4.146, 8.728, 17.519], [7.788, 0.97, 8.88], [6.238, 1.427, 8.669], [0.658, 9.84, 6.253], [8.408, 4.571, 10.054], [2.009, 0.063, 5.698], [9.264, 6.11, 8.113], [0.725, 9.852, 7.862], [8.041, 0.404, 10.371], [6.267, 9.407, 13.971], [3.978, 0.544, 7.486], [3.627, 3.347, 6.11], [9.724, 4.707, 11.019], [1.063, 1.145, 9.834], [5.976, 8.555, 7.423], [4.214, 4.76, 5.512], [7.401, 4.099, 7.622], [0.089, 3.363, 10.997], [2.975, 7.158, 11.196], [4.038, 1.955, 9.791], [8.274, 5.228, 13.794], [0.265, 6.01, 8.768], [8.644, 1.281, 15.681], [10.483, 7.335, 14.48], [0.989, 10.079, 9.433], [9.243, 5.083, 12.495], [4.566, 9.791, 5.347], [4.319, 6.324, 6.007], [0.959, 1.024, 17.184], [0.128, 5.952, 10.38], [6.818, 4.385, 23.205], [9.405, 2.632, 24.303], [4.155, 9.634, 24.296], [10.339, 2.52, 20.657], [9.407, 9.631, 24.301], [8.258, 0.885, 24.729], [5.409, 6.133, 22.72], [2.687, 6.134, 22.916], [1.571, 4.385, 23.207], [0.275, 6.219, 20.596], [3.509, 2.364, 19.796], [2.533, 4.212, 19.452], [9.404, 6.13, 24.303], [5.449, 4.387, 24.68], [1.272, 9.573, 15.254], [9.491, 4.451, 20.338], [0.198, 7.887, 24.669], [8.947, 5.709, 17.878], [6.446, 9.112, 19.009], [1.571, 7.885, 23.2], [4.119, 7.595, 20.112], [8.257, 4.385, 24.731], [8.531, 1.703, 17.234], [0.198, 4.38, 24.677], [9.237, 5.027, 15.101], [3.589, 1.464, 17.346], [2.265, 0.967, 19.088], [7.656, 0.715, 18.781], [6.269, 0.701, 20.753], [6.82, 7.88, 23.201], [1.375, 4.357, 21.127], [2.684, 2.637, 22.92], [1.262, 0.919, 20.962], [10.04, 0.98, 11.963], [7.522, 2.625, 19.456], [0.16, 2.627, 22.721], [5.226, 9.429, 20.643], [7.939, 6.131, 22.909], [9.94, 2.186, 15.07], [5.406, 2.643, 22.72], [6.822, 0.885, 23.202], [2.684, 9.635, 22.908], [8.023, 7.696, 18.226], [5.447, 0.886, 24.668], [7.874, 4.536, 19.219], [0.117, 9.385, 16.945], [8.258, 7.877, 24.729], [6.528, 7.907, 21.2], [7.934, 2.636, 22.915], [3.008, 7.888, 24.726], [9.2, 0.922, 20.329], [4.155, 2.636, 24.306], [1.293, 7.922, 21.054], [1.569, 0.884, 23.202], [1.778, 6.125, 19.185], [3.008, 0.883, 24.727], [3.266, 4.216, 17.4], [0.157, 9.636, 22.716], [5.449, 7.885, 24.672], [2.653, 8.1, 18.76], [10.269, 6.061, 16.371], [3.007, 4.388, 24.737], [4.156, 6.135, 24.305], [5.488, 6.223, 20.616], [5.407, 9.63, 22.713], [9.347, 7.483, 19.952], [6.708, 8.328, 16.691], [6.742, 4.534, 21.024], [0.164, 6.13, 22.722], [4.204, 4.719, 20.352], [0.198, 0.88, 24.675], [7.931, 9.632, 22.919], [4.85, 8.747, 13.259], [2.251, 2.622, 15.198], [5.275, 3.102, 15.377], [2.013, 1.977, 12.177], [3.678, 4.703, 12.084], [1.246, 7.618, 17.114], [7.597, 6.657, 13.897], [0.663, 4.19, 16.813], [3.874, 2.647, 11.695], [9.237, 7.845, 16.572], [1.048, 2.739, 19.082], [8.295, 8.528, 14.348], [6.69, 6.214, 18.979], [9.14, 10.247, 15.595], [8.692, 9.28, 12.468], [4.909, 6.983, 12.919], [10.268, 9.516, 20.497], [2.489, 6.601, 13.708], [4.449, 2.955, 16.977], [5.476, 2.756, 20.49], [9.005, 9.62, 18.43], [1.497, 8.22, 14.07], [6.06, 0.384, 17.414], [1.194, 9.582, 18.78], [0.856, 2.54, 16.139], [3.519, 10.023, 19.765]]}, "structure_after_r2SCAN": {"cell_angstrom": [10.5, 10.5, 30.0], "elements": "Si O Si O O Si Si O Si O O O O Si O Si O O O O Si O Si O O Si Si Si O O O O Si O O Si O O O Si O O O Si O Si O O O O O O O Si Si O O O O O O O Si Si Si O Si O O Si O O Hf Hf Hf Hf Hf O O O Hf Hf O Hf Hf O O O O O O Hf O O O O O O Hf Hf O Hf O O O O O O Hf O O O Hf O Hf O Hf Hf O O O O O Hf O Hf O O O O O Hf Hf O Hf Hf O O O O O O O O Mo O O O O O O O Yb O O Yb O O O O Yb O Mo Yb O Mo O O Mo O", "tags": "11110010100100000000010111100001010100101010001010110011000111111111001122212222211122112112121211111212111212122212112122121212122112212111212211111111111111111111111111", "positions_angstrom": [[7.974, 5.258, 8.647], [5.405, 2.045, 12.968], [5.645, 9.258, 17.446], [3.546, 8.97, 14.396], [0.617, 8.298, 5.755], [5.634, 7.336, 8.436], [6.311, 2.644, 14.097], [6.863, 6.361, 8.885], [9.221, 10.207, 11.291], [8.092, 10.269, 7.831], [0.619, 5.64, 5.891], [4.859, 8.012, 9.674], [3.835, 1.949, 5.265], [0.667, 4.243, 6.721], [4.625, 6.351, 7.61], [8.202, 0.136, 6.237], [4.425, 3.103, 7.506], [7.179, 9.641, 5.425], [0.771, 4.534, 8.319], [8.822, 2.155, 8.466], [4.677, 1.736, 8.345], [1.28, 8.945, 12.618], [8.435, 2.931, 7.099], [2.41, 9.314, 9.769], [5.594, 3.256, 18.16], [3.451, 6.219, 12.46], [0.694, 1.865, 11.287], [1.352, 7.004, 6.351], [7.817, 1.752, 6.114], [5.42, 7.312, 5.263], [9.778, 3.491, 6.399], [10.254, 9.421, 10.269], [3.579, 0.453, 5.908], [7.344, 1.563, 14.753], [2.006, 3.444, 6.288], [3.556, 8.489, 10.476], [9.753, 10.49, 5.756], [1.272, 7.04, 7.984], [7.124, 3.992, 13.786], [5.799, 8.831, 5.83], [4.275, 9.471, 11.666], [2.869, 7.014, 5.802], [4.112, 8.698, 17.503], [7.788, 0.97, 8.88], [6.238, 1.427, 8.669], [0.658, 9.84, 6.253], [8.396, 4.573, 10.057], [2.009, 0.063, 5.698], [9.266, 6.112, 8.125], [0.725, 9.852, 7.862], [8.042, 0.398, 10.371], [6.288, 9.431, 13.979], [3.978, 0.544, 7.486], [3.627, 3.347, 6.11], [9.715, 4.688, 11.012], [1.054, 1.128, 9.853], [5.976, 8.555, 7.423], [4.214, 4.76, 5.512], [7.401, 4.099, 7.622], [0.067, 3.338, 11.005], [2.983, 7.168, 11.225], [4.025, 1.94, 9.79], [8.237, 5.19, 13.774], [0.268, 6.009, 8.772], [8.624, 1.231, 15.635], [10.474, 7.329, 14.503], [0.988, 10.067, 9.428], [9.227, 5.025, 12.504], [4.566, 9.791, 5.347], [4.319, 6.324, 6.007], [0.889, 1.001, 17.188], [0.132, 5.929, 10.391], [6.724, 4.356, 23.148], [9.312, 2.603, 24.246], [4.061, 9.606, 24.239], [10.263, 2.487, 20.612], [9.314, 9.603, 24.244], [8.165, 0.857, 24.672], [5.315, 6.104, 22.663], [2.593, 6.105, 22.858], [1.478, 4.356, 23.15], [0.231, 6.179, 20.547], [3.429, 2.324, 19.805], [2.477, 4.17, 19.409], [9.311, 6.102, 24.245], [5.355, 4.359, 24.622], [1.261, 9.584, 15.3], [9.438, 4.426, 20.351], [0.105, 7.858, 24.612], [8.942, 5.676, 17.89], [6.401, 9.08, 18.985], [1.478, 7.857, 23.142], [4.077, 7.558, 20.042], [8.163, 4.356, 24.674], [8.507, 1.647, 17.195], [0.104, 4.352, 24.62], [9.181, 5.024, 15.111], [3.524, 1.35, 17.376], [2.204, 0.93, 19.076], [7.638, 0.691, 18.732], [6.197, 0.676, 20.708], [6.727, 7.851, 23.144], [1.325, 4.334, 21.086], [2.59, 2.608, 22.862], [1.186, 0.899, 20.937], [10.037, 0.945, 11.979], [7.535, 2.612, 19.411], [0.066, 2.598, 22.664], [5.166, 9.399, 20.584], [7.845, 6.102, 22.852], [9.918, 2.135, 15.021], [5.312, 2.614, 22.663], [6.728, 0.856, 23.144], [2.59, 9.607, 22.851], [7.989, 7.658, 18.2], [5.354, 0.858, 24.611], [7.847, 4.524, 19.206], [0.084, 9.352, 16.912], [8.164, 7.849, 24.672], [6.438, 7.874, 21.161], [7.84, 2.608, 22.857], [2.914, 7.86, 24.669], [9.151, 0.878, 20.293], [4.061, 2.608, 24.248], [1.223, 7.879, 21.03], [1.475, 0.856, 23.144], [1.724, 6.078, 19.156], [2.914, 0.854, 24.67], [3.231, 4.136, 17.394], [0.063, 9.607, 22.658], [5.355, 7.856, 24.615], [2.605, 8.074, 18.706], [10.237, 6.032, 16.349], [2.914, 4.359, 24.679], [4.063, 6.107, 24.248], [5.424, 6.19, 20.562], [5.314, 9.602, 22.656], [9.308, 7.45, 19.923], [6.681, 8.272, 16.684], [6.674, 4.501, 20.988], [0.07, 6.101, 22.665], [4.162, 4.684, 20.261], [0.104, 0.851, 24.618], [7.837, 9.603, 22.862], [4.854, 8.796, 13.262], [2.258, 2.558, 15.235], [5.252, 3.02, 15.39], [1.99, 1.992, 12.2], [3.702, 4.717, 12.16], [1.236, 7.59, 17.099], [7.568, 6.627, 13.855], [0.63, 4.16, 16.769], [3.854, 2.659, 11.677], [9.222, 7.804, 16.589], [0.986, 2.709, 19.061], [8.289, 8.492, 14.3], [6.662, 6.186, 18.965], [9.118, 10.195, 15.577], [8.676, 9.245, 12.441], [4.898, 7.023, 12.955], [10.211, 9.469, 20.44], [2.494, 6.616, 13.745], [4.382, 2.84, 16.962], [5.418, 2.729, 20.422], [8.947, 9.583, 18.421], [1.503, 8.219, 14.103], [6.034, 0.347, 17.388], [1.14, 9.547, 18.751], [0.815, 2.495, 16.115], [3.442, 9.981, 19.747]]}, "run_times": ["melt and quench of 2 cells with the learned potential PET-MAD, 64 runs (170 atoms): 2,215 to 4,688 s each on 4 vCPUs (AMD EPYC, Intel Xeon).", "r²SCAN relaxation in VASP, 128 runs (170 atoms): 1,305 to 7,396 s each on 16 vCPUs (AMD EPYC, Intel Xeon).", "HSE06 single point in VASP, 4 runs (170 atoms): 1,923 to 3,424 s each on 16 vCPUs (AMD EPYC, Intel Xeon)."]}